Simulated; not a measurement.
{"formula": "ScOBr", "space_group": "Pmmn", "property": "relaxed structure and formation energy", "method": {"name": "r²SCAN+rVV10", "program": "dft", "known_error": "On layered crystals in our tests, it missed measured formation enthalpies by 0.08 eV per atom and volumes by 1.9% on average. Its competing phases and elements may have used any of our builds. Put on one zero, their energies agreed within 0.13 meV per atom in nine of ten, but about one magnetic run in fifty ended in another state."}, "notes": ["A learned potential took the relaxation's first steps, and DFT finished it. No distortion of lower symmetry was looked for, except any that an order of spins or orbitals brings, so the crystal may be unstable against one.", "The hull is built from a list of measured and predicted phases of these elements, in the same method. Most of those were relaxed by a learned potential and then loosely by DFT, which in a few left the potential's cell as it was.", "In our tests the cohesive energies of 22 transition metals missed by 0.4 eV per atom on average, and a compound carries its elements' errors in proportion.", "The formation energy is relative to hcp Sc (ferromagnetic in r²SCAN+rVV10, unlike the real metal; the moments lower that metal by about 40 meV per Sc atom), O₂ molecules and solid Br₂.", "The gap in r²SCAN+rVV10 is typically 20 to 30% too narrow, by our tests."], "caution": "Some of these results are doubtful; see the notes after them.", "values": {"formation_energy_eV_per_atom": -3.077, "energy_above_hull_meV_per_atom": 0, "cohesive_energy_eV_per_atom": 5.93, "band_gap_eV": 3.76, "gap_is_direct": false, "least_direct_gap_eV": 3.84, "density_g_per_cm3": 3.87, "volume_Å3_per_atom": 20.14, "magnetic_order": "none", "dimensions_of_bonding": 2, "is_polar": false, "nearest_neighbours_Å": {"Sc–O": 2.07, "Sc–Br": 2.65}, "neighbours": {"Sc": "4 O (2 at 2.07 and 2 at 2.14 Å) and 2 Br at 2.65 Å", "O": "4 Sc (2 at 2.07 and 2 at 2.14 Å)", "Br": "2 Sc at 2.65 Å (84° apart)"}, "shortest_distances_of_other_pairs_Å": {"Sc–Sc": 3.23}, "lowest_mixture_of_other_formulas": [{"formula": "Sc2O3", "space_group": "Ia-3", "share_of_atoms": 0.556, "formation_energy_eV_per_atom": -3.914, "structure_is_from": "the Materials Project"}, {"formula": "ScBr3", "space_group": "R-3", "share_of_atoms": 0.444, "formation_energy_eV_per_atom": -1.954, "structure_is_by_analogy": true}], "energy_above_that_mixture_meV_per_atom": -35}, "measured": ["Measured at an unlisted temperature: a = 3.551 Å, b = 3.954 Å and c = 8.700 Å (Jongen and Meyer, Acta Crystallographica E, 2005; COD 2206575). The relaxed volume is 1.1% smaller. In the measured cell, the relaxed fractional coordinates put every atom within 0.02 Å of its measured place.", "Measured: volume 20.36 Å³/atom (293 K, diffraction)."], "structure": {"origin_choice": 2, "cell": {"a": 3.547, "b": 3.936, "c": 8.656}, "sites": [["Sc", "2a", 0.25, 0.25, 0.1066], ["O", "2b", 0.25, 0.75, 0.0319], ["Br", "2b", 0.25, 0.75, 0.6654]], "relaxed_in": "r²SCAN+rVV10", "before_relaxation": {"source": "a measured one from the Crystallography Open Database", "space_group": "Pmmn", "origin_choice": 2, "cell": {"a": 3.551, "b": 3.954, "c": 8.7}, "sites": [["Sc", "2a", 0.25, 0.25, 0.1066], ["O", "2b", 0.25, 0.75, 0.0321], ["Br", "2b", 0.25, 0.75, 0.6676]]}}, "notes_on_the_results": {"notes": ["Through its 4 O and 2 Br, Sc shares edges with 6 Sc, and corners with 2 Sc (Sc–O–Sc 144°).", "The strongest bonds, judged by their lengths, form layers, and the shortest contact between those is Br–Br at 3.90 Å.", "Learned potentials relaxed some other structures of this formula and put them higher, and DFT didn't calculate them, so one may still be lower.", "No moments survive from a start with parallel spins.", "The band gap is indirect, from a point near k = (0.41, 0, 0) to Γ. The least direct gap lies at Γ. Here k is in the reciprocal axes of the conventional cell."]}, "run_times": {"relaxation_and_ground_state": ["r²SCAN+rVV10 single point (6 atoms, 80 k-points, spin-polarised): 7 s on 4 vCPUs (AMD EPYC).", "r²SCAN+rVV10 relaxation (6 atoms, 80 k-points, 8 steps): 13 s on 4 vCPUs (AMD EPYC).", "r²SCAN+rVV10 relaxation (6 atoms, 336 k-points, 2 steps): 5 s on 16 vCPUs (AMD EPYC).", "r²SCAN+rVV10 single point with band energies, 2 runs (6 atoms, 80 k-points): 5 s (bands at 11 k-points) and 9 s (bands at 121 k-points) on 4 vCPUs (AMD EPYC).", "Together these used 3.6 vCPU-minutes."]}}